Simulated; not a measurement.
{"formula": "Ti7Zn2In3", "space_group": "Fmmm", "property": "relaxed structure and formation energy", "method": {"name": "r²SCAN", "program": "dft", "known_error": "On alloys and other crystals with few anions or none in our tests, it missed measured formation enthalpies by 0.05 eV per atom and volumes by 1.5% on average. Its competing phases and elements may have used any of our builds. Put on one zero, their energies agreed within 0.13 meV per atom in nine of ten, but about one magnetic run in fifty ended in another state."}, "notes": ["A learned potential took the relaxation's first steps, and DFT finished it. No distortion of lower symmetry was looked for, except any that an order of spins or orbitals brings, so the crystal may be unstable against one.", "The hull is built from a list of measured and predicted phases of these elements, in the same method. Most of those were relaxed by a learned potential and then loosely by DFT, which in a few left the potential's cell as it was.", "In our tests the cohesive energies of 22 transition metals missed by 0.4 eV per atom on average, and a compound carries its elements' errors in proportion.", "The states at the Fermi level are averaged over about 0.1 eV.", "A label such as Ti1 counts that element's sites, in the structure's order.", "The formation energy is relative to ω-Ti (lower in r²SCAN than its usual form), hcp Zn and tetragonal In.", "Our list of phases has no other structure of this formula, so none was compared.", "r²SCAN can give a metal moments that are too large, or that the real one lacks, and can choose the wrong order."], "caution": "Some of these results are doubtful; see the notes after them.", "values": {"formation_energy_eV_per_atom": -0.2, "energy_above_hull_meV_per_atom": 54, "cohesive_energy_eV_per_atom": 3.78, "band_gap_eV": 0.0, "states_at_fermi_level_per_eV_per_atom": 0.54, "unenhanced_sommerfeld_coefficient_mJ_per_K2_per_mol_of_atoms": 1.28, "density_g_per_cm3": 6.29, "volume_Å3_per_atom": 17.82, "magnetic_order": "antiferromagnetic", "kind_of_order_is_decided_in_this_method": true, "net_moment_μB_per_formula_unit": 0.0, "dimensions_of_bonding": 3, "is_polar": false, "nearest_neighbours_Å": {"Ti–Zn": 2.78, "Zn–In": 2.85, "Ti–Ti": 2.87, "Ti–In": 2.88}, "neighbours": {"Ti1": "2 Zn at 2.78 Å, 2 In at 2.88 Å and 8 Ti at 2.96 Å [cuboctahedron]", "Ti2": "4 Ti (2 at 2.87 and 2 at 2.88 Å), 4 In at 2.91 Å and 4 Zn at 3.00 Å [cuboctahedron]", "Ti3": "6 Ti (1 at 2.87, 3 at 2.88 and 2 at 2.96 Å), 2 Zn at 2.92 Å and 4 In (2 at 2.96 and 2 at 3.01 Å) [cuboctahedron]", "Zn": "9 Ti (1 at 2.78, 4 at 2.92 and 4 at 3.00 Å) and 3 In (1 at 2.85 and 2 at 2.89 Å) [cuboctahedron]", "In1": "10 Ti (2 at 2.88 and 8 at 2.96 Å) and 2 In at 2.99 Å [cuboctahedron]", "In2": "3 Zn (1 at 2.85 and 2 at 2.89 Å), 8 Ti (4 at 2.91 and 4 at 3.01 Å) and 1 In at 2.99 Å [cuboctahedron]"}, "lowest_mixture_of_other_formulas": [{"formula": "Ti2ZnIn", "space_group": "P4/mmm", "share_of_atoms": 0.667, "formation_energy_eV_per_atom": -0.283, "structure_is_from": "Alexandria"}, {"formula": "Ti3In", "space_group": "I4/mmm", "share_of_atoms": 0.333, "formation_energy_eV_per_atom": -0.197, "structure_is_from": "the Materials Project"}], "energy_above_that_mixture_meV_per_atom": 54}, "structure": {"cell": {"a": 5.766, "b": 8.606, "c": 17.233}, "sites": [["Ti", "4a", 0, 0, 0], ["Ti", "8f", 0.25, 0.25, 0.25], ["Ti", "16j", 0.25, 0.25, 0.0837], ["Zn", "8i", 0, 0, 0.1616], ["In", "4b", 0, 0, 0.5], ["In", "8i", 0, 0, 0.3268]], "relaxed_in": "r²SCAN", "before_relaxation": {"source": "a calculated one from the Alexandria database", "space_group": "Fmmm", "cell": {"a": 5.824, "b": 8.382, "c": 17.413}, "sites": [["Ti", "4a", 0, 0, 0], ["Ti", "8f", 0.25, 0.25, 0.25], ["Ti", "16j", 0.25, 0.25, 0.0824], ["Zn", "8i", 0, 0, 0.1619], ["In", "4b", 0, 0, 0.5], ["In", "8i", 0, 0, 0.328]]}}, "notes_on_the_results": {"notes": ["In its magnetic order, a distortion strains the crystal by up to 0.2% and shifts atoms by up to 0.02 Å, which is averaged out in the structure that is given."]}, "run_times": {"relaxation_and_ground_state": ["The learned potential PET-MAD, first guess at the structure, which DFT may not use (12 atoms): 12 s on 4 vCPUs (AMD EPYC).", "r²SCAN single point, 2 runs (12 atoms): 17 s (240 k-points, light settings) and 19 s (48 k-points, spin-polarised) on 4 vCPUs (AMD EPYC).", "r²SCAN single point, 28 runs (spin-polarised): from 10 s (12 atoms, 240 k-points, light settings) to 65 s (24 atoms, 192 k-points) on 16 vCPUs (AMD EPYC), summing to 11 min.", "r²SCAN relaxation, 3 runs (spin-polarised): from 28 s (12 atoms, 189 k-points, 7 steps) to 76 s (24 atoms, 120 k-points, 7 steps) on 16 vCPUs (AMD EPYC), summing to 2.5 min.", "r²SCAN single point with band energies (24 atoms, 192 k-points, bands at 181 k-points, spin-polarised): 2.5 min on 16 vCPUs (AMD EPYC).", "Together these used 4.2 vCPU-hours."]}}